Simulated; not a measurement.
{"formula": "Ba2Sb3", "space_group": "P2_1/c", "property": "effective masses", "method": {"name": "r²SCAN+rVV10 without spin–orbit coupling or phonons, as the bare bands' conductivity masses, averaged over each edge's carriers at 300 K", "program": "The DFT code and BoltzTraP2 26.3.1", "known_error": "In our tests against HSE06 with spin–orbit coupling, r²SCAN's mean masses were 8% off for the electrons of 12 semiconductors and 13% off for the holes of nine, which were mostly too light."}, "notes": ["A carrier's mass is the harmonic mean over directions.", "The distance to the next band is the least at one k-point, among the states within 0.1 eV of the edge.", "Spin–orbit coupling on its heavy atoms can change the masses markedly.", "Coordinates of k are in the reciprocal axes of the conventional cell.", "The remaining notes are on the crystal's structure and ground state.", "Without spin–orbit coupling, a narrow gap in r²SCAN+rVV10 of a compound of Sb, Te, Hg or Tl can be too wide as well as too narrow."], "caution": "The crystal's structure or ground state is in some doubt; see the notes after the results.", "values": {"electron_mass_mₑ": 0.57, "electron_masses_by_direction_mₑ": {"at 12° from [10−1]": 0.45, "at 30° from [101]": 0.53, "along b": 0.88}, "electron_density_of_states_mass_mₑ": 1.2, "effective_density_of_conduction_states_at_300_K_per_cm3": 3.5e+19, "conduction_bottom_at": "near k = (0.19, 0.04, 0.47)", "distance_to_the_next_conduction_band_eV": 0.0, "hole_mass_mₑ": 0.63, "hole_masses_by_direction_mₑ": {"along c": 0.39, "along b": 0.83, "along a": 0.97}, "hole_density_of_states_mass_mₑ": 1.7, "effective_density_of_valence_states_at_300_K_per_cm3": 5.5e+19, "valence_top_at": "near k = (0.33, 0, 0)", "distance_to_the_next_valence_band_eV": 0.0}, "structure": {"cell": {"a": 6.969, "b": 13.516, "c": 15.881, "beta": 90.25}, "sites": [["Ba", "4e", 0.024, 0.2273, 0.2387], ["Ba", "4e", 0.2478, 0.6229, 0.0077], ["Ba", "4e", 0.2514, 0.126, 0.9922], ["Ba", "4e", 0.4731, 0.5246, 0.2446], ["Sb", "4e", 0.0007, 0.0205, 0.6683], ["Sb", "4e", 0.1024, 0.5484, 0.6581], ["Sb", "4e", 0.2416, 0.1162, 0.4197], ["Sb", "4e", 0.2599, 0.6336, 0.4287], ["Sb", "4e", 0.411, 0.7056, 0.6652], ["Sb", "4e", 0.4935, 0.2295, 0.6593]], "relaxed_in": "r²SCAN+rVV10", "starting_structure": "a calculated one from the Materials Project"}, "ground_state": {"method": "r²SCAN+rVV10", "program": "dft", "energy_above_hull_meV_per_atom": 0, "magnetic_order": "none"}, "notes_on_the_results": {"notes": ["The remaining notes are on the crystal's structure and ground state.", "Learned potentials relaxed some other structures of this formula and put them higher, and DFT didn't calculate them, so one may still be lower."]}, "run_times": {"this_property": ["r²SCAN+rVV10 single point with band energies, 7 runs (40 atoms, 16 k-points): from 29 s (bands at 2 k-points) to 15 min (bands at 320 k-points) on 16 vCPUs, summing to 39 min.", "BoltzTraP2, band interpolation and Boltzmann transport (40 atoms, 12 bands, 613 irreducible k-points): 8 s on 4 vCPUs (AMD EPYC).", "Together these used 10 vCPU-hours."]}}